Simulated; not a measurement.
{"film": "amorphous In–Ga–Zn oxide (In:Ga:Zn = 4:2:3)", "defect": "one added O", "series": "Added O atoms in amorphous In–Ga–Zn oxide (In:Ga:Zn = 4:2:3), from site to site", "method": "Plane-wave PAW DFT in our DFT code, at the one k-point (¼, ¼, ¼) and at the film's own fixed lattice. r²SCAN found the structures, with the middle of a smooth cutoff at 330 eV in the searches and then at 540 eV. HSE06, DD-PBE0 and HISS are single points at those structures, at 510 eV. DD-PBE0 has 1/ε∞ = 0.267 of exact exchange, by the film's calculated ε∞, and HISS is a double range-separated hybrid. An even number of electrons was relaxed without spin, and then tested for a lower magnetic state in r²SCAN, but in the hybrids only at a peroxide's saddles with a narrow gap. \"HSE06, relaxed\" is no single point, but has each structure converged again in HSE06. At each charge DFT relaxed starting structures about the site. Where a first round of those gave a form of the wanted sort, with an even number of electrons, a learned potential proposed more. The lowest form of that sort was taken, which needn't be the lowest in the cell. Where hops were searched, it then settled, step by step, into any lower minimum that it reaches with its charge kept, either over less than 0.2 eV or, if that minimum is no hop away, by a way no higher than its lowest hop. The film wasn't annealed about it. At −2 the added O is an oxide ion like the rest, and is taken to be the one that is left over when all O are matched to the perfect film's sites by the least movement. At 0 two O are bonded, as a peroxide. The first starts lay within about 3.5 Å of the chosen O, and were followed wherever they relaxed to. The charge −1, which has one hole within 4.2 Å of the added O, was searched from their forms. A single hole counts as trapped if two atoms have at least 0.45 of its spin in r²SCAN, by Hirshfeld's moments. r²SCAN tends to spread a hole, and to distort the film too little about it. It may find none where a hybrid would, and the hybrids' single points may bind one too weakly. That, or a missed form, would make the correlation energy U too low. So a hole was also relaxed in HSE06 directly, with the metals pushed back from one O near the defect, and the spin set there. It began from r²SCAN's lowest minimum, or from the form with no hole, and r²SCAN's starts may include its result. In \"HSE06, relaxed\", levels and comparisons between sites take the lower of the two forms, unless that hole went over 4.2 Å away. Where it's over 0.1 eV the lower, those comparisons leave out the other methods' values that involve this charge, as a film's means always do. They leave out those values in every method where HSE06's hole didn't stay at the defect, and r²SCAN's lies over 0.2 eV above one that spread or went elsewhere. A formation energy has the Fermi level at the same method's conduction edge, counts O from ½O₂ at rest, and has Kumagai and Oba's correction for a charge's images. A level (q/q′) is the Fermi level at which those charges' lowest forms tie. Unless they say otherwise, levels are counted from the same method's conduction edge in the perfect cell, with its atoms at rest, so a positive one is in the band. The valence edge is that cell's highest filled level, and a level under it means that the holes would rather be in the band. Two charges' forms may lie at different places, and what is calculated from both then includes the energy of that move. The edges are from a 2×2×2 mesh through Γ. Electrons that spread over more than a quarter of the atoms are the band's, and give no value. Atoms' charges and spins, lengths and harmonic wavenumbers are r²SCAN's, the last with all but the defect's own atoms held. A free energy adds the ideal gases, those atoms' modes and an O₂'s spin states, less the chosen O's three modes for each O of the film that those atoms include or replace, and no other change in the film's vibrations or edges. To see whether the glass itself had relaxed, each of r²SCAN's forms was undone and relaxed, which can miss a gain. A form one hop away wasn't, and may include one. It's the end of a hop that was recorded, and others may end lower. In, Ga and Zn count as bonded to O, F or N within 2.65, 2.35 and 2.5 Å, and to Cl within 0.35 more. Two anions are bonded within 2.1 Å, or 2.3 with Cl. A metal's count of O leaves out an added O₂. Its bond to O is broken or made if it passes that length by 0.15 Å on both sides. Coordinates are in Å from the middle of the defect's anions, or from the O that has most of a lone hole, as are a form's distances to the chosen site and to other forms. The film's change leaves out any atom that is added or taken out, with its bonds.", "film's_making": "The film is modelled by 6 cubic, periodic and stoichiometric cells of 168 atoms, with no surface and no hydrogen of their own. A learned potential cooled each from a melt, at 10 K/ps from 1,900 to 700 K, at no pressure. 2 more of this film's cells were dropped for beginning to crystallise. r²SCAN relaxed the cells to zero pressure, though a cube keeps a shear stress of about 1 GPa, and aged them: it put a vacancy (neutral, and +2) or a proton at each O, or a hydride beside each metal atom, relaxed, undid that and relaxed again, and kept any form that was over 0.04 eV lower with no O–O or metal–metal bond. A wider search can still find lower ones. A sputtered or ALD film isn't made so, and its structure may differ.", "known_errors": "At 30 sites of ten such defects in three compositions, r²SCAN's search was repeated with up to twice the starts and other random shakes. Of their 55 forms, 51 kept their energy within 0.05 eV. The other four differed by 0.3 to 0.5 eV (20 to 35% of r²SCAN's mean gap), two each way, so a search can miss a lower form. In cells four times as large, relaxed again in r²SCAN at the lower cutoff and with no new search, 55 formation energies moved by 0.13 eV, and 39 levels by 0.12 (root mean squares; both about 9% of that gap). Those of charged added O, of two holes and of two trapped electrons moved by up to 0.5. At the same structures, 16 r²SCAN levels differed in VASP by 0.04 eV, and 47 formation energies by 0.08 (root mean squares; 3 and 6% of that gap). From each method's conduction edge, 27 two-electron levels of added O, and of N, F or Cl in an O's place, lay on average 0.60 eV higher in r²SCAN than in the RPA with G₀W₀'s edge, and 0.42 higher in HSE06 (20 and 14% of G₀W₀'s gap). DD-PBE0's and HISS's differed from the RPA's by 2 and 4% of it (root mean squares).", "lab_check": "No energy or level of this defect in an amorphous film was compared with a measurement, so those and their trends with composition are unchecked. We found no sound measured energy of a peroxide of In, Ga or Zn. In crystals, the enthalpies of making Li₂O₂, SrO₂ and BaO₂ from their metals' oxides and O₂ were compared with measured ones, at 298 K and with r²SCAN's harmonic modes. HSE06's were too high by 0.29 eV for each added O (a root mean square; 49% of their size), which misses our bar of 0.2 eV, DD-PBE0's by 49%, HISS's by 41% and r²SCAN's by 27%. HSE06's changes between metals were off by 17% of the measured changes, within our bar of 50%. HSE06's gap of amorphous InGaZnO₄ is 21% under measured ones, and DD-PBE0's and HISS's are 8 to 9% over.", "cell": {"atoms": "In32 Ga16 Zn24 O96", "side_Å": 12.83, "film's_density_g/cm³": 6.04}, "site": "cell 1, site 120, an O that was chosen at random, apart from its cell's others", "cell's_gap_eV": {"r²SCAN": 1.17, "HSE06": 2.24, "DD-PBE0": 3.1, "HISS": 3.19, "HSE06, relaxed": 2.29}, "calculated_static_permittivity_in_the_correction": 13.1, "charges": [{"charge": "0", "starting_structures": "48", "it_is": "a peroxide ion", "bonds": ["O–O at 1.480 Å"], "its_anions": [{"atom": "O", "its_metals_(and_how_many_O_each_has)": "Ga at 1.92 Å (4 O), Zn at 2.08 Å (4 O)", "Bader_charge_e": -0.73}, {"atom": "O", "its_metals_(and_how_many_O_each_has)": "Zn at 1.94 Å (4 O), Zn at 1.99 Å (4 O)", "Bader_charge_e": -0.72}], "from_the_chosen_site_Å": 3.34, "film's_change": {"furthest_move": "O by 0.59 Å", "move_over_0.5_Å": "1 O", "bonds_broken": "2 Zn–O", "bonds_made": "1 Zn–O"}, "atoms_within_3.5_Å_xyz": "O 0.38 -0.09 -0.63; O -0.38 0.09 0.63; Zn -1.18 -1.67 0.84; Ga -0.34 0.99 -2.03; Zn 2.24 0.73 -0.14; Zn 0.16 1.73 1.63; O 1.52 2.41 0.31; O -1.74 1.89 -1.37; O 0.36 -2.63 1.52; Zn -2.63 0.90 1.42; O 2.91 -0.39 1.30; O -1.40 -2.83 -0.74; O -1.60 2.52 1.34; Zn -1.67 -1.74 -2.31; O -0.83 -0.29 -3.24; O -2.76 -1.02 1.70; O 2.97 -0.18 -1.65", "its_own_atoms'_wavenumbers_cm⁻¹": [882, 540, 469, 322, 258, 205], "formation_energy_eV": {"r²SCAN": 0.87, "HSE06": 1.09, "DD-PBE0": 1.08, "HISS": 1.05, "HSE06, relaxed": 1.07}, "to_add_for_a_free_energy_eV": {"against": "0.2 bar of O₂"}}, {"charge": "−1", "starting_structures": "8, of which 6 spread the hole over many atoms", "its_anions": [{"atom": "O", "its_metals_(and_how_many_O_each_has)": "In at 2.13 Å (6 O), In at 2.22 Å (6 O), In at 2.32 Å (6 O)", "Bader_charge_e": -0.99, "spin": 0.54}], "atoms_with_at_least_0.1_of_the_hole's_spin": [{"atom": "O", "its_metals_(and_how_many_O_each_has)": "In at 2.13 Å (6 O), In at 2.22 Å (6 O), In at 2.32 Å (6 O)", "Bader_charge_e": -0.99, "spin": 0.54, "is_the_defect's_own_atom": true}, {"atom": "O", "its_metals_(and_how_many_O_each_has)": "In at 2.11 Å (6 O), In at 2.19 Å (6 O), In at 2.23 Å (6 O)", "Bader_charge_e": -1.11, "spin": 0.37, "from_the_first_Å": 2.23, "is_the_defect's_own_atom": false}], "from_the_chosen_site_Å": 2.09, "film's_change": {"furthest_move": "O by 0.76 Å", "move_over_0.5_Å": "2 O and 1 Zn", "bonds_broken": "1 In–O", "bonds_made": "1 Zn–O"}, "atoms_within_3.5_Å_xyz": "O 0.00 0.00 0.00; In 0.47 0.45 2.03; In 1.10 1.76 -0.79; O 2.20 -0.12 -0.31; In 0.95 -1.24 -1.72; O -2.42 0.69 -1.10; Ga -2.24 -1.07 -1.23; O -1.85 0.43 2.04; O 0.80 0.70 -2.66; Zn -2.46 1.49 0.59; O -2.21 -1.95 0.47; O 1.10 2.52 1.18; O 0.35 -1.56 2.61; O -0.97 -1.78 -2.30; O 0.84 -3.01 -0.36; In -0.45 -2.98 1.27; O -0.48 2.97 -1.46", "formation_energy_eV": {"r²SCAN": 0.46, "HSE06": 0.68, "DD-PBE0": 0.3, "HISS": 0.22, "HSE06, relaxed": 0.64}, "of_which_the_images'_correction_in_r²SCAN_eV": 0.12, "the_hole_as_it_relaxed_in_HSE06_directly,_with_that_method's_lengths_and_spins": {"its_anions": [{"atom": "O", "its_metals_(and_how_many_O_each_has)": "In at 2.13 Å (6 O), In at 2.22 Å (6 O), In at 2.32 Å (6 O)", "spin": 0.6}], "atoms_with_at_least_0.1_of_the_hole's_spin": [{"atom": "O", "its_metals_(and_how_many_O_each_has)": "In at 2.13 Å (6 O), In at 2.22 Å (6 O), In at 2.32 Å (6 O)", "spin": 0.6, "is_the_defect's_own_atom": true}, {"atom": "O", "its_metals_(and_how_many_O_each_has)": "In at 2.10 Å (6 O), In at 2.17 Å (6 O), In at 2.23 Å (6 O)", "spin": 0.33, "from_the_first_Å": 2.19, "is_the_defect's_own_atom": false}], "from_the_chosen_site_Å": 2.07, "from_the_other_charges'_forms_Å": {"0": 4.7, "−2": 0.7}, "film's_change": {"furthest_move": "O by 0.69 Å", "move_over_0.5_Å": "2 O", "bonds_broken": "1 In–O", "bonds_made": "1 Zn–O"}, "formation_energy_eV": {"HSE06, relaxed": 0.64}}}, {"charge": "−2", "starting_structures": "39", "it_is": "an oxide ion", "its_anions": [{"atom": "O", "its_metals_(and_how_many_O_each_has)": "Zn at 1.88 Å (4 O), In at 2.10 Å (6 O), In at 2.18 Å (6 O)", "Bader_charge_e": -1.28}], "from_the_chosen_site_Å": 1.75, "film's_change": {"furthest_move": "O by 1.21 Å", "move_over_0.5_Å": "4 O and 1 Zn", "bonds_broken": "1 In–O and 3 Zn–O", "bonds_made": "1 Ga–O and 3 Zn–O"}, "atoms_within_3.5_Å_xyz": "O 0.00 0.00 0.00; Zn -1.53 1.03 0.37; In 1.21 -0.10 1.71; In 1.55 1.17 -0.99; O 2.46 -0.77 -0.21; Ga -1.87 -1.45 -1.30; O -2.44 0.27 -1.24; O 1.80 2.08 0.90; O -0.01 2.37 -1.77; In 1.46 -1.82 -1.84; O -2.24 -0.03 1.96; O -1.78 -2.44 0.33; O 1.40 0.06 -2.81; O -0.54 -2.09 -2.34; O 0.77 -2.07 2.31; O 0.35 1.03 3.30", "its_own_atoms'_wavenumbers_cm⁻¹": [600, 427, 338], "formation_energy_eV": {"r²SCAN": -0.43, "HSE06": -0.52, "DD-PBE0": -1.27, "HISS": -1.45, "HSE06, relaxed": -0.62}, "of_which_the_images'_correction_in_r²SCAN_eV": 0.37, "to_add_for_a_free_energy_eV": {"against": "0.2 bar of O₂", "100 °C": 0.39}}], "between_the_charges'_forms_in_r²SCAN_Å": {"0 and −1": 4.7, "0 and −2": 4.2, "−1 and −2": 0.7}, "levels_from_the_conduction_edge_eV": {"(0/−2)": {"r²SCAN": -0.65, "HSE06": -0.8, "DD-PBE0": -1.17, "HISS": -1.25, "HSE06, relaxed": -0.85}, "(0/−1)": {"r²SCAN": -0.41, "HSE06": -0.41, "DD-PBE0": -0.78, "HISS": -0.83, "HSE06, relaxed": -0.43}, "(−1/−2)": {"r²SCAN": -0.89, "HSE06": -1.19, "DD-PBE0": -1.57, "HISS": -1.67, "HSE06, relaxed": -1.26}}, "those_levels_over_the_valence_edge_eV": {"(0/−2)": {"r²SCAN": 0.52, "HSE06": 1.44, "DD-PBE0": 1.92, "HISS": 1.94, "HSE06, relaxed": 1.45}, "(0/−1)": {"r²SCAN": 0.76, "HSE06": 1.83, "DD-PBE0": 2.32, "HISS": 2.36, "HSE06, relaxed": 1.86}, "(−1/−2)": {"r²SCAN": 0.28, "HSE06": 1.05, "DD-PBE0": 1.53, "HISS": 1.52, "HSE06, relaxed": 1.04}}, "correlation_energy_U,_the_second_electron's_level_less_the_first's_eV": {"r²SCAN": -0.48, "HSE06": -0.78, "DD-PBE0": -0.79, "HISS": -0.84, "HSE06, relaxed": -0.82}, "stablest_of_these_charges_at_the_conduction_edge,_before_any_hop": {"r²SCAN": "−2", "HSE06": "−2", "DD-PBE0": "−2", "HISS": "−2", "HSE06, relaxed": "−2"}, "those_methods_agree_on_it": true, "note_on_the_runs": "A run of rough relaxations has up to four, with the time of all and the steps of the longest.", "run_times": ["rough r²SCAN relaxations of a search, in our DFT code, 37 runs (168 to 169 atoms): 167 to 2,747 s each on 4 vCPUs (AMD EPYC, Intel Xeon).", "relaxations with a learned potential, and not DFT, 2 runs (169 atoms): 8 to 9 s each on one shared H100.", "r²SCAN relaxation and single point, in our DFT code, 5 runs (168 to 169 atoms): 379 to 606 s each on 8 vCPUs (AMD EPYC 9755, Intel Xeon).", "single points in HSE06, DD-PBE0, HISS, with the search for lower states, in our DFT code, 4 runs (169 atoms): 49 to 138 s each on one H100.", "HSE06 relaxation and single point, in our DFT code, 5 runs (169 atoms): 23 to 108 s each on one H100.", "r²SCAN force constants by finite differences, in our DFT code, 3 runs (168 to 169 atoms): 205 to 1,766 s each on 8 vCPUs (AMD EPYC, Intel Xeon).", "the molecule O₂ in each method, in our DFT code (2 atoms): 291 s on 8 vCPUs (AMD EPYC).", "rough r²SCAN relaxations of a search, in our DFT code (168 atoms): 52 s on 8 vCPUs (AMD EPYC).", "r²SCAN relaxation and single point, in our DFT code (168 atoms): 16 s on one H200.", "single points in HSE06, DD-PBE0, HISS, with the search for lower states, in our DFT code (168 atoms): 43 s on one H200.", "HSE06 relaxation and single point, in our DFT code (168 atoms): 34 s on one H200.", "single points in r²SCAN, HSE06, DD-PBE0, HISS, with the search for lower states, in our DFT code (168 atoms): 123 s on one H200.", "single points in HSE06, with the search for lower states, in our DFT code (168 atoms): 40 s on one H200."]}